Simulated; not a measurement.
{"formula": "BaFe4O7", "space_group": "P6_3/m", "property": "vacancy", "of": {"defect": "Fe vacancy", "site": ["Fe", "4e", 0, 0, 0.1156], "charge": 0}, "method": {"name": "r²SCAN+U (U = 2.5 eV on Fe) supercell, relaxed in a fixed cell", "program": "dft", "known_error": ""}, "notes": ["It is in an antiferromagnetic supercell of 96 atoms that repeats every 10.3 Å.", "With a U, the energy of elemental Fe has a shift that is fitted to measured formation enthalpies.", "In the compound the chemical potential of Fe is at most its element's, and wherever it is lower, the vacancy costs less by as much.", "Only the neutral defect was calculated, though in a crystal with a gap a charged one may cost less.", "An element's sites are numbered in the order in which the structure lists them.", "The remaining notes are on the crystal's structure and ground state.", "In our tests on oxides, the gap in r²SCAN with a U missed measured ones by 0.5 eV on average, and was about as often too wide as too narrow.", "r²SCAN+U can choose the wrong magnetic order, or give one to a crystal that really has none."], "structure": {"cell": {"a": 5.163, "c": 13.835}, "sites": [["Ba", "2c", "1/3", "2/3", 0.25], ["Fe", "4e", 0, 0, 0.1156], ["Fe", "4f", "1/3", "2/3", 0.5083], ["O", "2a", 0, 0, 0.25], ["O", "12i", 0.0093, 0.3556, 0.0818]], "relaxed_in": "r²SCAN+U (U = 2.5 eV on Fe)", "starting_structure": "a measured one from the Crystallography Open Database"}, "values": {"formation_energy_with_its_atom_put_in_its_element_eV": 6.84, "element_as": "Fe's fitted energy", "change_of_net_moment_muB": null}, "ground_state": {"method": "r²SCAN+U", "program": "dft", "energy_above_hull_meV_per_atom": 0, "magnetic_order": "antiferromagnetic"}, "notes_on_the_results": {"notes": ["Of the sites that DFT relaxed, the cheapest is Fe1.", "Relaxing moves the nearest atoms: 4 O by between 0.13 Å inwards and 0.16 Å outwards. The distances that shorten by 0.4 Å or more, to under 3.6 Å, are 2 Fe–O from 3.28 to 1.91 Å, 1 Fe–O from 3.28 to 2.05 Å, 3 Fe–Fe from 3.44 to 3.00 Å, 3 Fe–O from 4.32 to 3.56 Å and 1 Fe–O from 5.06 to 3.58 Å. One further Fe atom moves by 1.6 Å.", "It has a net moment of 5.07 μB. This cell's electrons don't divide between the spins in whole numbers, as a lone defect's would, so its moment is unsure. The crystal's gap in r²SCAN+U is 2.33 eV, and the vacancy leaves 2.0 empty states in it, about 0.4 eV above the valence band, and 6.0 empty states in it, about 2.0 eV above the valence band, and 1.0 holes in the valence band or near it.", "If Fe's charge in the crystal is +3, as was assumed, its vacancy leaves three holes. A U can hold them on single atoms, so relaxations were started with them on chosen atoms, and with none chosen. In the lowest, they go partly to 1 Fe at 3.2 Å from the empty site. The moment within that atom's sphere is 3.4 μB, against 3.7 in the crystal. Of the three starts, two ended in that state. The start with none chosen ended with them on no single atom with a U, 0.03 eV higher, and with a net moment of 2.1 μB in the cell against the lowest's 5.2. No start put a lone hole on a single anion. Other placements may be lower.", "A learned potential (PET-OMat) gave DFT its first guess. It also pushed the atoms around this vacancy to look for other minima, and the lowest that it reached in that way led DFT to the form that counts. Such a search can miss a still lower one. Four further starting structures for DFT, on one of the sites, had a new bond between two of the vacancy's anions, or one anion moved into the empty site. Those gave no clearly lower form. Also relaxed: Fe1 from a starting structure with bonded anions, 0.32 eV higher (its largest move is O's 2.00 Å and its shortest new contact is O–O at 1.34 Å); Fe1 from a starting structure with bonded anions, 0.38 eV higher (its largest move is O's 1.80 Å and its shortest new contact is O–O at 1.35 Å); Fe1 from a starting structure with an anion in the empty site, 1.26 eV higher (its largest move is O's 1.59 Å and its shortest new contact is O–O at 1.27 Å); Fe1 from a starting structure with an anion in the empty site, 1.56 eV higher. A further site was relaxed only with that potential, which can't rule out Fe2."]}, "run_times": {"this_property": ["The learned potential PET-OMat, relaxations of a supercell with a vacancy (95 atoms, 2 defect positions): 67 s on 16 vCPUs (Intel Xeon).", "r²SCAN+U relaxation in a fixed cell, 16 runs (2×2×2 k-mesh, spin-polarised): from 2.0 min (96 atoms, 5 steps) to 9.8 min (95 atoms, 11 steps) on 16 vCPUs, summing to 84 min.", "r²SCAN+U single point (24 atoms, 32 k-points, spin-polarised): 21 s on 4 vCPUs (AMD EPYC).", "r²SCAN+U single point, 2 runs (spin-polarised): 8 s (24 atoms, 72 k-points) and 2.5 min (95 atoms, 18 k-points) on 16 vCPUs (AMD EPYC).", "Together these used 23 vCPU-hours.", "Its runs, timed or not, include those on the perfect crystal, but not any shared ones behind its element's energy."]}}